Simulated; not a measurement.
{"formula": "La2Ag3In4Ga", "space_group": "P-4m2", "property": "plasma frequency and Fermi velocity", "method": {"name": "r²SCAN", "program": "The DFT code and BoltzTraP2 26.3.1", "known_error": "In our tests on 28 metals, its plasma frequencies missed the measured ones by 13% in the median and were mostly too high, most of all in the magnets Fe and FeSn, at 1.7 and 2.6 times the measured."}, "notes": ["BoltzTraP2 interpolated the bands from 225 irreducible k-points. The sums over the Fermi surface are at 300 K, without spin–orbit coupling. The plasma frequency is Drude's, unscreened. All electrons are taken to have one mean free path λ, which isn't calculated. Correlations that make electrons heavier are left out."], "structure": {"cell": {"a": 4.587, "c": 11.536}, "sites": [["La", "2g", 0, 0.5, 0.2423], ["Ag", "1a", 0, 0, 0], ["Ag", "2g", 0, 0.5, 0.6378], ["In", "1c", 0.5, 0.5, 0.5], ["In", "1d", 0, 0, 0.5], ["In", "2g", 0, 0.5, 0.8678], ["Ga", "1b", 0.5, 0.5, 0]], "relaxed_in": "r²SCAN", "starting_structure": "a calculated one from the Alexandria database"}, "values": {"plasma_frequency_eV": 4.39, "rms_fermi_velocity_1e5_m_per_s": 6.6, "resistivity_times_mean_free_path_1e-16_ohm_m2": 18.0, "lowest_plasma_frequency_eV": 3.39, "highest_plasma_frequency_eV": 4.82, "resistivity_times_mean_free_path_along_best_axis_1e-16_ohm_m2": 15.0, "resistivity_times_mean_free_path_along_worst_axis_1e-16_ohm_m2": 29.8}, "ground_state": {"method": "r²SCAN", "program": "dft", "energy_above_hull_meV_per_atom": 27, "magnetic_order": "none"}, "notes_on_the_results": {"notes": ["The plasma frequency is 4.82 eV in the ab plane and 3.39 along c, with a root mean square of 4.39. On their own k-mesh, these sums have 0.41 states per eV and atom at the Fermi level.", "The resistivity times λ is 15.0 × 10⁻¹⁶ Ω m² in the ab plane and 29.8 along c, with a harmonic mean of 18.0."]}, "run_times": {"this_property": ["r²SCAN single point with band energies (10 atoms, 196 k-points, bands at 40 k-points): 26 s on 4 vCPUs (AMD EPYC).", "r²SCAN single point with band energies, 4 runs (10 atoms, 196 k-points): from 12 s (bands at 92 k-points) to 43 s (bands at 320 k-points) on 16 vCPUs (AMD EPYC), summing to 1.9 min.", "BoltzTraP2, band interpolation and Boltzmann transport, 3 runs (10 atoms, 5 bands): from 4 s (40 irreducible k-points) to 5 s (92 irreducible k-points) on 4 vCPUs, summing to 13 s.", "Together these used 33 vCPU-minutes."]}}